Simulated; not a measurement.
{"formula": "CaAg5", "space_group": "F-43m", "property": "relaxed structure and formation energy", "method": {"name": "r²SCAN", "program": "dft", "known_error": "On alloys and other crystals with few anions or none in our tests, it missed measured formation enthalpies by 0.05 eV per atom and volumes by 1.5% on average. Its competing phases and elements may have used any of our builds. Put on one zero, their energies agreed within 0.13 meV per atom in nine of ten, but about one magnetic run in fifty ended in another state."}, "notes": ["A learned potential took the relaxation's first steps, and DFT finished it. No distortion of lower symmetry was looked for, except any that an order of spins or orbitals brings, so the crystal may be unstable against one.", "The hull is built from a list of measured and predicted phases of these elements, in the same method. Most of those were relaxed by a learned potential and then loosely by DFT, which in a few left the potential's cell as it was.", "In our tests the cohesive energies of 22 transition metals missed by 0.4 eV per atom on average, and a compound carries its elements' errors in proportion.", "The states at the Fermi level are averaged over about 0.1 eV.", "A label such as Ag1 counts that element's sites, in the structure's order.", "The formation energy is relative to fcc Ca and fcc Ag."], "values": {"formation_energy_eV_per_atom": -0.152, "energy_above_hull_meV_per_atom": 12, "cohesive_energy_eV_per_atom": 2.89, "band_gap_eV": 0.0, "states_at_fermi_level_per_eV_per_atom": 0.38, "unenhanced_sommerfeld_coefficient_mJ_per_K2_per_mol_of_atoms": 0.89, "density_g_per_cm3": 8.05, "volume_Å3_per_atom": 19.91, "magnetic_order": "none", "dimensions_of_bonding": 3, "is_polar": false, "nearest_neighbours_Å": {"Ag–Ag": 2.76, "Ca–Ag": 3.24}, "neighbours": {"Ca": "16 Ag (12 at 3.24 and 4 at 3.39 Å)", "Ag1": "12 Ag at 3.24 Å and 4 Ca at 3.39 Å", "Ag2": "9 Ag (3 at 2.76, 3 at 2.77 and 3 at 3.24 Å) and 3 Ca at 3.24 Å [icosahedron]"}, "lowest_mixture_of_other_formulas": [{"formula": "Ca2Ag7", "space_group": "Cmcm", "share_of_atoms": 0.75, "formation_energy_eV_per_atom": -0.218, "structure_is_from": "the Materials Project"}, {"formula": "Ag", "share_of_atoms": 0.25}], "energy_above_that_mixture_meV_per_atom": 12}, "structure": {"cell": {"a": 7.818}, "sites": [["Ca", "4a", 0, 0, 0], ["Ag", "4c", 0.25, 0.25, 0.25], ["Ag", "16e", 0.6246, 0.6246, 0.6246]], "relaxed_in": "r²SCAN", "before_relaxation": {"source": "a calculated one from the Open Quantum Materials Database", "space_group": "F-43m", "cell": {"a": 7.789}, "sites": [["Ca", "4a", 0, 0, 0], ["Ag", "4c", 0.25, 0.25, 0.25], ["Ag", "16e", 0.6247, 0.6247, 0.6247]]}}, "notes_on_the_results": {"notes": ["Another structure of this formula, one built by analogy with a form of EuAg₅, in space group P6/mmm, lies 3 meV per atom below the crystal, which counts as a tie, and its volume is about 5% larger.", "The relaxed crystal is itself among the listed phases, one built by analogy with a form of CaAu₅.", "No lower state came from starting with parallel spins. The first, coarse run had moments, which died in the relaxation."]}, "run_times": {"relaxation_and_ground_state": ["The learned potential PET-MAD, first guess at the structure, which DFT may not use (6 atoms): 11 s on 4 vCPUs (Intel Xeon).", "r²SCAN single point, 5 runs (6 atoms): from 5 s (7×7×7 k-mesh, light settings) to 11 s (7×7×7 k-mesh, spin-polarised, light settings) on 4 vCPUs (AMD EPYC), summing to 43 s.", "r²SCAN relaxation, 2 runs (6 atoms, 7×7×7 k-mesh, spin-polarised, 4 steps): 13 to 16 s each on 4 vCPUs (AMD EPYC).", "r²SCAN single point with band energies (6 atoms, 7×7×7 k-mesh, bands at 72 k-points): 16 s on 4 vCPUs (AMD EPYC).", "Together these used 6.6 vCPU-minutes."]}}